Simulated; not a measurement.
{"formula": "Ca2AgBiS4", "space_group": "Fmm2", "property": "point defect", "of": {"defect": "Ca vacancy"}, "method": {"name": "r²SCAN supercell at one k-point, searched from several starting structures in PBEsol, corrected for its size, and set against HSE06's band edges", "program": "VASP 6.6.1, with our DFT code for the band edges and the permittivity, and pydefect 0.10.1 for the correction", "known_error": "This sort of defect wasn't checked systematically, but donors' levels deeper than 0.1 eV were 0.4 eV from measured ones on average, and anion vacancies' 0.6 eV, and localised holes were up to 0.8 eV too deep; formation energies were 0.5 eV off for Schottky and Frenkel pairs, nearly all in halides, and a like calculation of neutral oxygen vacancies was 0.8 eV off."}, "notes": ["Charges from +4 to −2 were calculated, in a supercell of 48 atoms whose images lie 10.6 Å apart. There, at one mean-value k-point, away from Γ, VASP relaxed 45 defect structures with PBEsol, and then, with r²SCAN, the best at each charge that the defect held. A relaxation stops, often at its first step in the second functional, once it is predicted to gain under 4 meV more in the first or 8 meV in the second, and that gain is counted. One that runs out of steps may have up to 50 meV left. The size correction (after Kumagai and Oba) uses a static permittivity of 26 to 71 by axis.", "At a charge of 0 or above, the vacancy's holes can bond the anions around it in many ways. So further starting structures brought those anions together, or moved one towards the empty site. The most promising new structures, if any, were also relaxed in r²SCAN, and count where it finds them clearly lower. A still lower one isn't ruled out.", "Only the nearest neighbours are listed, so longer bonds may be left out.", "The remaining notes are on the crystal's structure and ground state.", "The ground state's two gaps alone don't show whether spin–orbit coupling has inverted the bands.", "r²SCAN puts Cu's and Ag's filled d levels too high, so such a compound's gap is typically 0.6 to 1.1 eV too narrow, and can close.", "With spin–orbit coupling a gap in r²SCAN is usually too narrow, unless the bands are inverted, so it needn't be nearer the real one than the gap without."], "caution": "Some of these results are doubtful; see the notes after them.", "structure": {"cell": {"a": 8.003, "b": 11.466, "c": 8.03}, "sites": [["Ag", "4a", 0, 0, 0], ["Ca", "8b", 0.25, 0.25, 0.2178], ["Bi", "4a", 0, 0, 0.4846], ["S", "8c", 0, 0.2459, 0.4687], ["S", "8d", 0.2394, 0, 0.7117]], "relaxed_in": "r²SCAN", "starting_structure": "a calculated one from the Alexandria database"}, "values": {"host_band_gap_eV": 1.31, "stable_charges": [0, -1, -2], "further_charges_may_be_stable": true, "transition_levels": [{"charges": "0/-1", "above_valence_band_eV": null, "below_conduction_band_eV": null}, {"charges": "-1/-2", "above_valence_band_eV": 0.28, "below_conduction_band_eV": 1.03}], "formation_energy_with_fermi_level_at_valence_band_top_eV": {"+2": 1.89, "0": null, "-1": 1.21, "-2": 1.49}, "formation_energy_with_fermi_level_in_mid_gap_eV": 0.18, "growth_for_these_energies": {"favours_the_defect": "most", "chemical_potentials_from_elements_at_0_K_eV": {"Ca": -4.89}, "in_equilibrium_with": ["the phases into which the crystal would decompose, in its place", "solid CaS from the Materials Project", "solid AgBiS₂ from our own calculations", "solid AgS₂ (structure by analogy)", "solid AgBi₃S₅ from the Materials Project"]}, "opposite_growth": {"chemical_potentials_from_elements_at_0_K_eV": {"Ca": -4.53}, "in_equilibrium_with": ["the phases into which the crystal would decompose, in its place", "elemental Ag", "solid CaS from the Materials Project", "solid AgBiS₂ from our own calculations", "solid AgBi₃S₅ from the Materials Project"], "adds_to_formation_energy_eV": 0.37}, "unpaired_electrons": {"-1": 1, "-2": 0}}, "ground_state": {"method": "r²SCAN", "program": "our DFT code", "energy_above_hull_meV_per_atom": 13, "magnetic_order": "none"}, "notes_on_the_results": {"notes": ["Aligned by the mean electrostatic potential, HSE06's valence-band top lies 0.35 eV below r²SCAN's, and its conduction-band bottom 0.05 eV above r²SCAN's, whose gap is 0.91 eV with the supercell's settings. These values leave out spin–orbit coupling, which narrows the ground state's gap by 0.68 eV. Unless it is said below, a deep level stays put while those edges move, so its depth changes by that edge's shift.", "The level (0/−1) isn't given: a further hole may well be held like the one before it, but this method can't show how deeply. At the level (−1/−2) the hole is localised on a single Ag (one with 4 S neighbours). Its energy is taken from the orbital that it empties, in the distorted cell with that orbital filled, since r²SCAN would spread it out, and moves with the valence-band top from r²SCAN to HSE06. In our tests holes that spread this far over their neighbours came out 0.2 to 0.3 eV too deep in a cell of the usual size. So this acceptor may really be shallow. It isn't known whether the defect can turn positive.", "At a charge of −2, its 6 nearest S (at first 2.83 to 2.87 Å away) move about 0.1 Å outwards. At a charge of −1 the defect has the localised hole. 37% of its orbital is on one Ag, with 41% in all on four S nearby. The Ag's 4 bonds to S, of 2.60 to 2.98 Å, change by between −0.18 and +0.34 Å. The Ag moves 0.45 Å relative to those neighbours.", "At a charge of +2 it or the atoms near it can rearrange, but the best such structure that was found misses being stable by 0.69 eV where it comes nearest: one S atom nearby moves 2.5 Å, into the empty site, and then has 2 S at 2.09 Å.", "These energies put the crystal 13 meV per atom above its competing phases of other formulas, which is within the functional's error, so it is taken as level with them, which narrows the chemical potentials' range or fixes them.", "The following capture's numbers are only for information, and aren't settled, since the carrier is loosely trapped, and in GaN such a one's emission came out 0.8 eV too low. At a charge of −1 the defect can capture an electron from the conduction-band bottom, which frees 1.03 eV. The atoms then move, by 9.8 amu^½ Å in mass-weighted distance, and give 0.33 eV to phonons, so the emission peaks at 0.70 eV. Of that relaxation, 0.14 eV is the correction for the cell's size, mostly for the ions' polarisation beyond it. The motion and its forces are only those within the cell. By the forces that set off that motion, the phonons' mean energy is 25 meV, and so the Huang–Rhys factor is 13. That makes the band 0.21 eV wide at half its height in the cold, and 0.32 eV at 300 K. The two states' parabolas cross 0.37 eV up, which is the classical barrier to capture without light. Any error in HSE06's gap passes into these energies.", "These numbers aren't settled, and are only for information. With the Fermi level at the valence-band top, the formation energy came out at 1.20 eV or less at a charge of 0. A bound isn't a run's energy, but that of the next charge with a weakly bound carrier added.", "With the Fermi level at the valence-band top, the formation energy is 2.62 eV at a charge of +1. By these runs that charge is never stable, and in a larger cell the defect may not keep it.", "With the Fermi level less than 0.56 eV below the conduction-band bottom its energy is below zero, so it would form until it had pushed the Fermi level back."]}, "run_times": {"this_property": ["Our DFT code, r²SCAN single point (8 atoms, 4×4×4 k-mesh): 14 s on 4 vCPUs (AMD EPYC).", "Our DFT code, HSE06 single point with band energies (8 atoms, 75 k-points, bands at 7 k-points): 79 s on 16 vCPUs (AMD EPYC).", "Our DFT code, HSE06 single point (8 atoms, 75 k-points): 37 s on 16 vCPUs (AMD EPYC).", "Our DFT code, r²SCAN single point with band energies (8 atoms, 5×5×5 k-mesh, bands at 4 k-points): 10 s on 4 vCPUs (AMD EPYC).", "Our DFT code, r²SCAN DFPT Γ-point phonons, permittivity and Born charges with their ground state (8 atoms, 128 k-points, 9×9×9 k-mesh for the density and further k-points of its own for the field's response): 2.1 min on 16 vCPUs (AMD EPYC).", "Our DFT code, r²SCAN DFPT Γ-point phonons with their ground state (8 atoms, 432 k-points): 50 s on 16 vCPUs (AMD EPYC).", "pydefect, finite-size charge corrections, 37 runs: 2 to 5 s each on 4 vCPUs, summing to 1.7 min.", "Its runs, timed or not, include those on the perfect crystal, and any on an element, but not those behind its hull of competing phases."]}}